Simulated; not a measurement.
{"formula": "LuPt3", "space_group": "Pm-3m", "property": "relaxed structure and ground state", "method": {"name": "optB86b-vdW", "program": "VASP 6.6.1", "in_general": "The crystal is relaxed with density functional theory in VASP, a plane-wave PAW code, using optB86b-vdW, a nonlocal van der Waals functional, with spin. DFT starts from a learned potential's guess (PET-MAD or PET-OMat) where that lies near the starting structure, and from the starting structure too where the guess goes far. A few collinear magnetic orders are tried wherever a moment survives, and the relaxation keeps the starting symmetry unless such an order lowers it. All this is at 0 K, for perfectly ordered crystals, without zero-point energy, spin–orbit coupling or a Hubbard U. VASP gives the energies, forces and stresses, and our own optimiser moves the atoms and the cell, with the stress corrected for the finite cutoff."}, "values": {"volume_Å3_per_atom": 16.66, "density_g_per_cm3": 18.94, "formation_energy_eV_per_atom": -1.061, "band_gap_eV": 0.0, "magnetic_order": "none"}, "structure": {"cell": {"a": 4.054}, "sites": [["Lu", "1a", 0, 0, 0], ["Pt", "3c", 0, 0.5, 0.5]], "relaxed_in": "optB86b-vdW", "starting_structure": "a measured one from the Crystallography Open Database", "before_relaxation": {"space_group": "Pm-3m", "cell": {"a": 4.027}, "sites": [["Lu", "1a", 0, 0, 0], ["Pt", "3c", 0, 0.5, 0.5]]}}, "measured": ["Measured at an unlisted temperature: a = 4.027 Å (Erdmann and Keller, Journal of Solid State Chemistry 7, 40, 1973; COD 1523563). The relaxed volume is 2.0% larger."], "notes_on_the_results": {"notes": ["Relaxed LuPt₃: space group Pm-3m, 4 atoms in the primitive cell, 16.66 Å³ per atom, 18.94 g/cm³", "Neighbours: Lu has 12 Pt at 2.87 Å [cuboctahedron]. Pt has 4 Lu at 2.87 Å and 8 Pt at 2.87 Å [cuboctahedron].", "Formation energy: −1.061 eV per atom, from hcp Lu (space group P6_3/mmc) and fcc Pt (space group Fm-3m).", "Magnetism: no moments. No lower state came from starting with parallel spins.", "Band gap (optB86b-vdW): none, so it is a metal. The density of states at the Fermi level, averaged over about 0.1 eV, is 0.77 per eV per atom."]}, "run_times": {"this_calculation": ["VASP, optB86b-vdW single point, 3 runs (4 atoms, light settings): from 13 s (500 k-points) to 48 s (500 k-points, spin-polarised) on 16 vCPUs (AMD EPYC), summing to 92 s.", "The learned potential PET-OMat, finite-difference Hessian to precondition DFT's relaxation, 2 runs (4 atoms): 10 to 11 s each on 4 vCPUs (AMD EPYC).", "VASP, optB86b-vdW relaxation, 2 runs (4 atoms): 45 s (250 k-points, 2 steps) and 2.0 min (13×13×13 k-mesh, 3 steps) on 16 vCPUs (AMD EPYC).", "VASP, optB86b-vdW single point with band energies (4 atoms, 686 k-points, bands at 78 k-points): 45 s on 16 vCPUs (AMD EPYC).", "Together these used 82 vCPU-minutes."]}}